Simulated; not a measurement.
{"formula": "Cu2ZnGeSe4", "space_group": "I-42m", "property": "the band gap in LAK, TASK, mTASK or HLE17, semilocal stand-ins for a hybrid", "method": {"name": "a meta-GGA made for gaps, starting from the crystal as relaxed in r²SCAN", "program": "VASP 6.6.1", "settings": {"functional": "LAK"}, "run_in": "LAK", "in_general": "Each meta-GGA is self-consistent on the ground state's structure and magnetic order, without spin–orbit coupling. In our tests against measured gaps, mean errors for s–p semiconductors and wide-gap insulators were: TASK +0.1 and −0.5 eV, mTASK +0.4 and +0.5, LAK −0.2 and −2.4, HLE17 −0.3 and −1.7, and r²SCAN −0.6 and −2.5. All were low for oxides with empty d shells, and TASK averaged −0.7 in oxides and fluorides. VASP gives the levels, and our own scripts find the band edges. Any check in GPAW calls Libxc through a wrapper of our own for LAK and HLE17, and makes some of its PAW files afresh."}, "structure": {"cell": {"a": 5.58, "c": 11.187}, "sites": [["Cu", "4d", 0, 0.5, 0.25], ["Zn", "2a", 0, 0, 0], ["Ge", "2b", 0, 0, 0.5], ["Se", "8i", 0.2451, 0.2451, 0.3709]], "relaxed_in": "r²SCAN", "starting_structure": "a calculated one from the Materials Project"}, "values": {"band_gap_in_LAK_in_eV": 0.35, "excess_of_the_least_direct_gap_over_the_band_gap_in_LAK_in_eV": 0}, "notes_on_the_results": {"notes": ["Band gap in LAK, by VASP, on the structure that r²SCAN gave: 0.35 eV, direct, at Γ.", "Band gap in r²SCAN itself, by our DFT code in the ground state: 0.09 eV, direct, at Γ."]}, "run_times": {"this_calculation": ["VASP, LAK ground state and band-edge search (8 atoms, 147 k-points): 3.0 min on 16 vCPUs (AMD EPYC)."]}}